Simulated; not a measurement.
{"formula": "Al6C3N2", "space_group": "R-3m", "property": "quasiparticle band gap", "method": {"name": "G₀W₀ from HSE06, without phonons or spin–orbit coupling", "program": "dft", "known_error": "In our tests on six crystals whose gaps in r²SCAN are too narrow to start from, G₀W₀ from HSE06 without spin–orbit coupling was 0.1 to 0.5 eV wider than the measured gap."}, "notes": ["The DFT code gives the quasiparticle levels, and our own scripts extrapolate them in plane waves and k-points and interpolate them onto a denser mesh of k-points.", "Coordinates of k are in the reciprocal axes of the conventional cell."], "caution": "The crystal's structure or ground state is in some doubt; see the notes after the results.", "structure": {"cell": {"a": 3.257, "c": 40.257}, "sites": [["Al", "6c", 0, 0, 0.0873], ["Al", "6c", 0, 0, 0.1893], ["Al", "6c", 0, 0, 0.3087], ["C", "3a", 0, 0, 0], ["C", "6c", 0, 0, 0.1349], ["N", "6c", 0, 0, 0.2636]], "relaxed_in": "r²SCAN", "starting_structure": "a measured one from the Crystallography Open Database"}, "values": {"band_gap_eV": 1.04, "gap_type": "indirect", "valence_top_at": "zone-boundary point k = (0, 0, 1.5)", "conduction_bottom_at": "zone-boundary point k = (0.5, 0, 0.5)", "least_direct_gap_eV": 1.89, "least_direct_gap_at": "zone-boundary point k = (0.5, 0, 0.5)", "numerical_error_eV": 0.07, "quasiparticle_weight_at_valence_top": 0.8, "quasiparticle_weight_at_conduction_bottom": 0.82, "gap_between_the_same_states_in_HSE06_eV": 0.4, "gap_between_the_same_states_with_bare_exchange_eV": 6.5}, "ground_state": {"method": "r²SCAN", "program": "dft", "energy_above_hull_meV_per_atom": 101, "band_gap_eV": 0.0, "magnetic_order": "none"}, "notes_on_the_results": {"notes": ["On 128 k-points, with the screening and the empty bands cut off at 100 eV, G₀W₀'s gap is an unconverged 0.67 eV. Extrapolating the mesh, from 49 and 128 points, changes that by +0.01 eV. Extrapolating the basis, by runs with harder PAW files and cutoffs of up to 260 eV on a coarser mesh, and by a remainder that is fitted to higher cutoffs in small cells, changes it by +0.35 eV. The numerical error is about ±0.07 eV, mostly from the basis.", "The remaining notes are on the crystal's structure and ground state.", "The ground state's bands, in r²SCAN, touch or overlap only slightly, and that functional can close a real gap."]}, "run_times": {"this_property": ["G₀W₀@HSE06 quasiparticle energies with their ground state, 2 runs (11 atoms, 300 bands, 100 eV screening cutoff): 11 s (16 k-points) and 20 s (49 k-points) on 4 vCPUs (AMD EPYC).", "G₀W₀@HSE06 quasiparticle energies with their ground state, 4 runs (11 atoms): from 15 s (16 k-points, 345 bands, 105 eV screening cutoff) to 29 s (16 k-points, 1,217 bands, 260 eV screening cutoff) on 16 vCPUs (AMD EPYC), summing to 88 s.", "r²SCAN single point with band energies (11 atoms, 361 k-points, bands at 23 k-points): 7 s on 4 vCPUs (AMD EPYC).", "Together these used 26 vCPU-minutes."]}}